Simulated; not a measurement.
{"formula": "Cs3IBr", "space_group": "P2_1/m", "property": "Bader charges", "method": {"name": "r²SCAN+rVV10, with Bader's analysis of the density", "program": "our DFT code", "known_error": "In our tests on over 100 crystals, our DFT code's and VASP's mean charges of an element differed by 0.01 e in the median, and by about 0.3 e at most, in perchlorates, where our DFT code's match a calculation with all the electrons."}, "notes": ["Sites are numbered by element in the order of the structure's list, and are given only where an element's atoms differ by 0.05 e or more.", "A Bader charge is not an oxidation state: in a salt it's usually smaller, and in an alloy it also counts how the atoms share the space.", "Our own script averages the atoms' charges, and gives any maximum of the density on a bond between two like atoms of a non-metal or metalloid to those atoms.", "Electrons between the atoms, as in an electride, count as an atom's unless the density has a maximum there.", "The values leave out spin–orbit coupling.", "The remaining notes are on the crystal's structure and ground state.", "Without a U, r²SCAN+rVV10 can turn an insulating oxide or halide with moments into a metal."], "caution": "The crystal's structure or ground state is in some doubt; see the notes after the results.", "structure": {"cell": {"a": 9.24, "b": 5.044, "c": 13.94, "beta": 104.31}, "sites": [["Cs", "2e", 0.0055, 0.25, 0.3245], ["Cs", "2e", 0.2625, 0.25, 0.9926], ["Cs", "2e", 0.4848, 0.25, 0.6785], ["I", "2e", 0.7496, 0.25, 0.5031], ["Br", "2e", 0.6288, 0.25, 0.1642]], "relaxed_in": "r²SCAN+rVV10", "starting_structure": "a calculated one from the Alexandria database"}, "values": {"mean_charges_e": {"Cs": 0.65, "I": -0.84, "Br": -0.88}, "charges_of_unlike_sites_e": {"Cs1": 0.65, "Cs2": 0.53, "Cs3": 0.76}, "mean_basin_volumes_Å3": {"Cs": 56.6, "I": 64.0, "Br": 51.0}, "electrons_outside_the_atoms_per_formula_unit": 0.23}, "ground_state": {"method": "r²SCAN+rVV10", "program": "our DFT code", "energy_above_hull_meV_per_atom": 76, "magnetic_order": "ferromagnetic", "kind_of_order_is_decided_in_this_method": false}, "notes_on_the_results": {"notes": ["The density has maxima away from the nuclei, whose 0.23 electrons per formula unit belong to no atom.", "The basins leave out 10% of the cell, where the density is under 0.001 electrons per bohr³ or belongs to no atom.", "The remaining notes are on the crystal's structure and ground state.", "The magnetic order is undecided, since no order with opposed spins was tried. DFT often gives a metal weak moments that the real one lacks, so this one's may not be real."]}, "run_times": {"this_property": ["Our DFT code, r²SCAN+rVV10 single point with Bader charges (10 atoms, 150 k-points, spin-polarised): 5.3 min on 16 vCPUs (Intel Xeon)."]}}